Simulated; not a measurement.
{"property": "capture of carriers at a defect's level", "host": "monoclinic HfO₂", "formula": "HfO2", "space_group": "P2_1/c", "defect": "Mn on a site of Hf", "symbol": "Mn_Hf", "level": "(+1/0)", "series": ["Capture at the levels of Mn_Hf in monoclinic HfO₂", "Capture at the (+1/0) level of Mn_Hf in monoclinic HfO₂, alone and with a neighbouring defect", "Capture at the (+1/0) level of defects on a site of Hf in monoclinic HfO₂", "Capture at the (+1/0) level of Mn on a cation's site, in several hosts"], "method": "Every value is calculated by DFT, and not measured, in our plane-wave PAW DFT code. Each is under its method's name: the screened hybrid HSE06; DD-r²SCAN, which is r²SCAN with a share of 1/ε∞ = 0.22 of unscreened exact exchange; the middle-range hybrid HISS; or plain r²SCAN, whose gap is too narrow. The cell has 144 sites, on r²SCAN's lattice, with one mean-value k-point and smooth cutoffs centred on 510 eV (HSE06 and HISS) and 540 eV (DD-r²SCAN and r²SCAN). Each charge's start came from a search of many sites, shapes and spins in r²SCAN and HSE06. HSE06 relaxed those starts. To find two states that a downhill path joins, one charge's structure is then given the other charge and relaxed. Each method relaxed both states at those spins, and followed each along the line through the minima, with closed shells kept unpolarised. Lower electronic states were searched for at both minima's structures, and not at the other points. The points take a looser SCF tolerance than the default, which moved a test's energy by under 0.2 meV. Where the carrier leaves its orbital on the defect, the difference of the two curves is extended as a straight line. Levels have Kumagai and Oba's correction (Phys. Rev. B 89, 195205), and count from that method's own band edges. The ions beyond the cell are added, as a second vibration that a point charge displaces, to the relaxation energies, Huang–Rhys factors, light, barriers and cross-sections. Cross-sections follow Alkauskas, Yan and Van de Walle (Phys. Rev. B 90, 075202), on each method's anharmonic curves. All take HSE06's electron–phonon coupling with the bands within 26 meV of the edge, uncorrected for the cell's charge, and a point charge's Sommerfeld factor at HSE06's harmonic mean mass. That analysis is by our own code. There is no spin–orbit coupling, dispersion term, vibrational entropy or narrowing of the gap by vibrations.", "lab_check": {"result": "This kind missed most of the marks that were set before it was compared with measurements. Only its levels passed. The figures are HSE06's, mostly for Si, Ge and GaN, and no gate oxide or silicon nitride was checked.", "levels": "Passed in HSE06 and DD-r²SCAN, and missed in the other two. 55 of 57 were found, and missed by 0.13 eV on average (10% of the gap), and by up to 0.67. DD-r²SCAN's missed by 0.13, HISS's by 0.18 and r²SCAN's by 0.28. Differences within a host missed by 0.14 eV, which is 90% of their mean size, though those over 0.2 eV had the right sign in 93% of pairs. The only three in oxides (Ga₂O₃ and ZnO) were all about 0.4 eV too shallow (34 to 71% of their depth). HSE06's gaps of GaN and AlN are 8% too narrow, and the other hybrids' 5 to 16% too wide. Oxides' gaps may be further off.", "relaxation_energies": "Missed. 20 were too large by 0.17 eV on average (53% of the measured mean), as an offset and not a factor, and the other hybrids' were larger still. In GaN about 0.07 eV of that comes from how the measured ones are defined. Changes within a host were good to 28%, and those over 0.1 eV had the right sign in 96% of pairs. Ten phonon energies were 37% too low, largely as they leave out the ions beyond the cell.", "light": "Missed. All 16 energies were too low, by 0.45 eV on average (17%; DD-r²SCAN's missed by 12% and HISS's by 11%) and by up to 1.3 in ZnO, though changes over 0.2 eV within a host all had the right sign. Ten widths in GaN were within 11% on average, but their order was unreliable.", "cross_sections": "Missed badly. 30 of 44 got a value. The 16 that release under three times their relaxation energy were off by a median factor of 10, and by up to 10⁵. The other 14 were off by a median factor of about 6,000, and by up to 10¹⁰ or more, nearly all too low, as were all 7 at attractive centres.", "barriers": "Missed. The cross-sections' own had a value for only 11, which missed by 0.02 eV on average, or as much as their size. Of the 16 classical barriers on the curves, 8 were under 0.1 eV, and the rest were 0.12 to 2.3 eV. So a high barrier or a small cross-section here doesn't show that the real capture is slow."}, "known_error": "A random sample, of 69 levels of 25 defects, was repeated in HSE06 in a cell about twice as large, at one k-point. In gaps over 2 eV the levels moved by 0.3% of the gap on average, the relaxation energies by 1.5% of their mean and the barriers by 5% of theirs. In narrower gaps those were 1.3%, 7% and 27%, the last mostly in a few cases. Cross-sections typically moved under twofold, but at worst by over 10⁵ (in Ge). By the later, fuller set of those repeats, about one in nine distances between the minima, and one in seven Huang–Rhys factors, moved by 10% or more. Searching 26 crossings in all coordinates changed their barriers by about 20% of their mean, and lowered 5 by over 0.1 eV. In a small cell, VASP's HSE06 repeated 172 sums of the two relaxation energies to 0.3% of their mean in the wider gaps, and to 0.5% in the narrower. In one more it ended in another electronic state, and was 55% higher. A barrier that rests on an extended curve is rough. Searching 47 defects again, with three times the random moves, found a state that was over 0.1 eV lower at 5 of their 154 stable charges (3%), all in oxides.", "definitions": "Q is the mass-weighted distance along the straight line from the higher charge's minimum (x = 0) to the lower's (x = 1). A charge's relaxation energy is its energy at the other's structure above its own minimum. Its phonon energy is from the cell's curvature along Q about that minimum, and its Huang–Rhys factor counts the phonons in its relaxation. A barrier on the curves is the least classical energy at which the two states meet, with the carrier at its band's edge. Tunnelling or a crossing off the line can make a real activation energy far lower, and a repulsive centre's field adds to it. Marcus's is (released − λ)²/4λ, for the mean relaxation energy λ, where the two are within twofold. A capture is inverted if it releases more than the final charge's relaxation energy. Light's energies are vertical ones, between the level and that band's edge. They're given where they lie in the gap and both charges keep the carrier on the defect, and don't show that it glows. A width is at half height, for a Gaussian. It takes one vibration along the line for all those in the cell, and so is narrower than they would give wherever soft and stiff ones both take part. A cross-section is for direct capture by many phonons alone, into one final structure, and is the coefficient over √(3kT/m), with the density-of-states mass. It leaves out capture through excited or hydrogen-like states, other vibrations, Auger capture and light, so a real one can be far larger. The carrier is taken to be in its band, though many oxides trap holes by themselves. A host's atom between the sites, with an empty site beside it, has sometimes just swung aside by about 1 Å, with its bonds whole. A small v is a vacancy.", "notes_with_values_in_HSE06_unless_they_name_another_method": ["In this host HSE06 traps a hole with no defect, about 0.11 eV from its band's edge. So a defect binds one only by as much as its level is deeper than that.", "Some of these results are doubtful; see the notes after them."], "band_gap_eV": {"HSE06": 5.72, "DD-r²SCAN": 6.58, "HISS": 6.58, "r²SCAN": 4.59}, "level_above_valence_band_eV": {"HSE06": 0.54, "DD-r²SCAN": 1.01, "HISS": 1.01, "r²SCAN": -0.03}, "distance_between_the_minima_u½Å": {"HSE06": 2.84, "DD-r²SCAN": 2.98, "HISS": 3.1, "r²SCAN": 2.26}, "longest_move_of_an_atom_Å": {"HSE06": 0.16, "DD-r²SCAN": 0.16, "HISS": 0.15, "r²SCAN": 0.13}, "part_of_each_relaxation_energy_from_ions_beyond_the_cell_eV": 0.28, "states": [{"charge": 1, "net_spin_μB": 4, "structure_in_HSE06": "One Mn lies 0.30 Å from a 7-fold site of Hf, with 6 O at 1.83 to 2.06 Å.", "relaxation_is_a_rough_one_from_an_extended_curve_in": "HSE06, DD-r²SCAN and r²SCAN", "relaxation_energy_eV": {"HSE06": 0.97, "DD-r²SCAN": 1.12, "HISS": 1.23, "r²SCAN": 0.73}, "phonon_energy_meV": {"HSE06": 28, "DD-r²SCAN": 29, "HISS": 29, "r²SCAN": 24}, "Huang_Rhys_factor": {"HSE06": 28.0, "DD-r²SCAN": 33.0, "HISS": 36.0, "r²SCAN": 22.0}}, {"charge": 0, "net_spin_μB": 3, "structure_in_HSE06": "One Mn lies 0.30 Å from a 7-fold site of Hf, with 6 O at 1.83 to 2.16 Å.", "relaxation_energy_eV": {"HSE06": 1.19, "DD-r²SCAN": 1.28, "HISS": 1.37, "r²SCAN": 0.89}, "phonon_energy_meV": {"HSE06": 31, "DD-r²SCAN": 31, "HISS": 32, "r²SCAN": 32}, "Huang_Rhys_factor": {"HSE06": 32.0, "DD-r²SCAN": 35.0, "HISS": 38.0, "r²SCAN": 22.0}}], "electron_capture": {"reaction": "Mn_Hf(+1) + e⁻ → Mn_Hf(0)", "centre": "attractive", "energy_released_eV": {"HSE06": 5.18, "DD-r²SCAN": 5.57, "HISS": 5.57, "r²SCAN": 4.62}, "barrier_rests_on_an_extended_curve_in": "HSE06, DD-r²SCAN, HISS and r²SCAN", "barrier_on_the_curves_eV": {"HSE06": "over 2.5", "DD-r²SCAN": "over 2.5", "HISS": "over 2.5", "r²SCAN": "over 2.5"}, "Marcus's_barrier_eV": {"HSE06": "over 2.5", "DD-r²SCAN": "over 2.5", "HISS": "over 2.5", "r²SCAN": "over 2.5"}, "emitted_light_eV": {"HSE06": 3.99, "DD-r²SCAN": 4.29, "HISS": 4.2, "r²SCAN": 3.73}, "its_width_at_0_K_eV": {"HSE06": 0.54, "DD-r²SCAN": 0.55, "HISS": 0.56, "r²SCAN": 0.52}, "doubts_on_the_cross_section": "In HSE06 the capture releases over three times its relaxation energy, where one vibration gives far too little, and other routes usually take over. An attractive centre often captures much faster through its hydrogen-like states.", "direct_multiphonon_cross_section_at_300_K_cm²": {"HSE06": "under 1e-24", "DD-r²SCAN": "under 1e-24", "HISS": "under 1e-24", "r²SCAN": "under 1e-24"}, "in_HSE06": {"coupling_eV_per_u½Å": 0.0059, "coupling_taken_at": "Mn_Hf(+1)", "Sommerfeld_factor_at_300_K": 10.0}}, "hole_capture": {"reaction": "Mn_Hf(0) + h⁺ → Mn_Hf(+1)", "centre": "neutral", "energy_released_eV": {"HSE06": 0.54, "DD-r²SCAN": 1.01, "HISS": 1.01, "r²SCAN": -0.03}, "barrier_rests_on_an_extended_curve_in": "HSE06, DD-r²SCAN and r²SCAN", "barrier_on_the_curves_eV": {"HSE06": 0.06, "DD-r²SCAN": 0.0, "HISS": 0.01}, "Marcus's_barrier_eV": {"HSE06": 0.07, "DD-r²SCAN": 0.01, "HISS": 0.02, "r²SCAN": 0.22}, "absorbed_light_that_frees_the_carrier_eV": {"HSE06": 1.73, "DD-r²SCAN": 2.29, "HISS": 2.37, "r²SCAN": 0.86}, "doubts_on_the_cross_section": "The coupling along the line is very weak, as it is where symmetry forbids it, so other vibrations, or a band just past the edge, may carry the capture.", "direct_multiphonon_cross_section_at_300_K_cm²": {"HSE06": 9.1e-18, "DD-r²SCAN": 6.7e-17, "HISS": 5e-17, "r²SCAN": 1.4e-20}, "its_range_among_the_hybrids_in_decades": 0.9, "in_HSE06": {"coupling_eV_per_u½Å": 0.0015, "coupling_taken_at": "Mn_Hf(+1)", "Sommerfeld_factor_at_300_K": 1.0, "coefficient_at_300_K_cm³_per_s": 6e-11, "cross_section_cm²": {"150 K": 8.1e-18, "450 K": 9.9e-18}, "its_activation_energy_near_300_K_eV": 0.01}}, "agreement_between_methods": {"the_level_lies": {"in the gap's lower half": "HSE06, DD-r²SCAN and HISS", "outside the gap": "r²SCAN"}, "the_lower_barrier_on_the_curves_is": {"the hole's": "HSE06, DD-r²SCAN, HISS and r²SCAN"}, "the_electron's_capture_is": {"inverted": "HSE06, DD-r²SCAN, HISS and r²SCAN"}, "the_hole's_capture_is": {"not inverted": "HSE06, DD-r²SCAN, HISS and r²SCAN"}, "range_of_λ_among_the_hybrids_as_percent_of_its_mean": 18}, "atoms_in_HSE06": {"orbital_that_takes_the_carrier": "By Löwdin's projections at x = 0.5 and one k-point, which can make like atoms differ, it has 57% on O7 (mostly p), 8% on O8 (mostly p), 8% on O6 (mostly p) and 7% on O3 (mostly p), and 3% on the half of the atoms that is furthest from the defect.", "bonds_and_near_distances_that_change_most_Å_from_+1_to_0": ["Hf5–O6 2.549 → 2.350", "O7–Hf2 2.185 → 2.055", "O6–Mn1 2.058 → 2.156", "O3–Hf3 2.242 → 2.149", "O7–Hf1 2.189 → 2.106", "Hf4–O7 2.134 → 2.055"], "columns": "atom | place at x = 0, in Å from the defect's middle | move to x = 1, in Å | moments at x = 0 and 1, in μB | Bader charges likewise", "nearest_atoms": ["Mn1 | 0.00 0.00 0.00 | -0.02 0.01 0.01 | 2.91 2.96 | 2.07 2.06", "O1 | -1.55 -0.97 -0.05 | -0.01 0.00 0.00 | 0.04 0.03 | -1.22 -1.22", "O2 | -0.63 0.71 -1.59 | -0.01 0.00 0.00 | -0.01 -0.02 | -1.22 -1.20", "O3 | -0.86 1.43 0.95 | -0.08 0.00 -0.04 | 0.06 0.00 | -1.24 -1.26", "O4 | 1.08 -1.40 -0.94 | 0.00 0.00 0.00 | -0.01 -0.01 | -1.32 -1.33", "O5 | 1.57 1.14 -0.59 | -0.01 0.00 -0.04 | 0.02 -0.01 | -1.33 -1.34", "O6 | 0.78 -1.06 1.58 | -0.04 -0.16 0.03 | 0.09 -0.01 | -1.30 -1.35", "O7 | 1.48 1.30 2.08 | -0.08 0.00 -0.01 | 0.70 0.01 | -0.89 -1.36", "Hf1 | 2.35 2.71 0.65 | -0.05 -0.06 0.07 | 0.01 0.00 | 2.77 2.78", "Hf2 | -0.33 2.23 2.88 | 0.06 -0.03 -0.02 | 0.01 0.00 | 2.77 2.77", "Hf3 | -2.73 2.64 0.67 | 0.01 -0.01 0.01 | 0.01 0.00 | 2.78 2.77", "Hf4 | 1.92 -0.37 3.35 | -0.03 0.07 -0.07 | 0.00 0.00 | 2.76 2.77", "Hf5 | -0.36 -2.93 2.88 | 0.04 0.04 -0.02 | 0.00 0.00 | 2.76 2.77", "O8 | 3.05 3.31 2.58 | 0.07 0.09 -0.01 | 0.08 0.00 | -1.32 -1.35"]}, "curves_in_HSE06": {"columns": "x | Q in u½Å | the cell's energy in eV above its own minimum, of Mn_Hf(+1) | of Mn_Hf(0). Brackets mark a point that the curve leaves out, as one charge's electrons are changing their state there or before it, and a dash one that wasn't obtained.", "points": ["-1.83 | -5.20 | 2.599 | (5.815)", "-1.35 | -3.82 | 1.400 | (4.418)", "-0.89 | -2.52 | 0.603 | 3.096", "-0.44 | -1.24 | 0.145 | 1.834", "0.00 | 0.00 | 0.000 | 0.905", "0.25 | 0.71 | 0.047 | 0.515", "0.50 | 1.42 | 0.182 | 0.232", "0.75 | 2.13 | 0.392 | 0.059", "1.00 | 2.84 | (0.545) | 0.000", "1.39 | 3.94 | (0.695) | 0.146", "1.78 | 5.06 | (1.141) | 0.610", "2.17 | 6.16 | (1.916) | 1.413", "2.57 | 7.29 | – | 2.617"]}, "host_crystal": {"primitive_cell_Å": ["5.1136 0.0000 -0.0068", "0.0000 5.1816 0.0000", "-0.8647 0.0000 5.2237"], "supercell_matrix": [[-1, 2, -1], [1, 2, 1], [2, -1, -1]], "nearest_image_Å": 12.4, "means_over_directions_in_r²SCAN": {"optical_permittivity": 4.55, "static_permittivity": 17.6, "mean_longitudinal_optical_phonon_meV": 83}, "masses_of_one_band_and_valley_in_HSE06": {"electron": {"density_of_states": 1.6, "harmonic_mean": 1.3}, "hole": {"density_of_states": 3.1, "harmonic_mean": 2.7}}}, "notes_on_the_results": {"notes_with_values_in_HSE06_unless_they_name_another_method": ["In the search for starts Mn_Hf(+1) had another spin within 0.1 eV, so its spin is undecided.", "In HSE06 Mn_Hf(0) changes its electronic state on the way to the conduction band, probably as its remaining hole hops to the carrier's atom. Its curve is extended from before that change.", "In r²SCAN the level lies outside the gap, so one of the two charges would give up its carrier to a band.", "With no defect, this host traps two holes in HSE06 as an O–O bond, and this level is little deeper than that, if at all. "]}, "run_times": ["HSE06 relaxation and search for lower electronic states in our DFT code, 3 runs (144 atoms): 33 to 41 s each on one H200.", "HSE06 in our DFT code: both charges' relaxations, the points of both curves, and the searches for lower electronic states (144 atoms): 303 s on one H100.", "HSE06 relaxation of the perfect supercell, and band edges in the primitive cell, in our DFT code (144 atoms): 19 s on one H200.", "HSE06 electron–phonon couplings with the band edges in our DFT code (144 atoms): 112 s on one H200.", "DD-r²SCAN in our DFT code: both charges' relaxations, the points of both curves, and the searches for lower electronic states (144 atoms): 350 s on one H200.", "DD-r²SCAN relaxation of the perfect supercell, and band edges in the primitive cell, in our DFT code (144 atoms): 17 s on one H200.", "HISS in our DFT code: both charges' relaxations, the points of both curves, and the searches for lower electronic states (144 atoms): 322 s on one H200.", "HISS relaxation of the perfect supercell, and band edges in the primitive cell, in our DFT code (144 atoms): 49 s on one H200.", "r²SCAN in our DFT code: both charges' relaxations, the points of both curves, and the searches for lower electronic states (144 atoms): 1,388 s on 32 vCPUs (AMD EPYC).", "r²SCAN relaxation of the perfect supercell, and band edges in the primitive cell, in our DFT code (144 atoms): 20 s on 32 vCPUs (AMD EPYC)."]}